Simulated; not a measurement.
{"formula": "Ti3NbGa", "space_group": "P2_1/m", "property": "Bader charges", "method": {"name": "r²SCAN, with Bader's analysis of the density", "program": "our DFT code", "known_error": "In our tests on over 100 crystals, our DFT code's and VASP's mean charges of an element differed by 0.01 e in the median, and by about 0.3 e at most, in perchlorates, where our DFT code's match a calculation with all the electrons."}, "notes": ["Sites are numbered by element in the order of the structure's list, and are given only where an element's atoms differ by 0.05 e or more.", "A Bader charge is not an oxidation state: in a salt it's usually smaller, and in an alloy it also counts how the atoms share the space.", "Our own script averages the atoms' charges, and gives any maximum of the density on a bond between two like atoms of a non-metal or metalloid to those atoms.", "Electrons between the atoms, as in an electride, count as an atom's unless the density has a maximum there.", "The remaining notes are on the crystal's structure and ground state.", "r²SCAN can give a metal moments that are too large, or that the real one lacks, and can choose the wrong order."], "values": {"mean_charges_e": {"Ti": 0.7, "Nb": -0.77, "Ga": -1.34}, "charges_of_unlike_sites_e": {"Ti1": 0.63, "Ti2": 0.7, "Ti3": 0.78}, "mean_basin_volumes_Å3": {"Ti": 13.4, "Nb": 23.1, "Ga": 21.1}}, "structure": {"cell": {"a": 5.252, "b": 4.622, "c": 7.215, "beta": 105.45}, "sites": [["Ti", "2e", 0.0238, 0.25, 0.3739], ["Ti", "2e", 0.6557, 0.25, 0.5769], ["Ti", "2e", 0.843, 0.25, 0.9724], ["Nb", "2e", 0.2655, 0.25, 0.7804], ["Ga", "2e", 0.4266, 0.25, 0.1903]], "relaxed_in": "r²SCAN", "starting_structure": "a calculated one from the Alexandria database"}, "ground_state": {"method": "r²SCAN", "program": "our DFT code", "energy_above_hull_meV_per_atom": 72, "magnetic_order": "ferromagnetic"}, "run_times": {"this_property": ["Our DFT code, r²SCAN single point with Bader charges (10 atoms, 560 k-points, spin-polarised): 63 s on 16 vCPUs (Intel Xeon)."]}}